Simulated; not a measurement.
{"formula": "C6H3Li2N3O7", "space_group": "P2_1", "property": "large polarons", "method": {"name": "r²SCAN+rVV10, by Fröhlich's model and Feynman's solution of it, from the band masses, the Born charges and the vibrations at Γ, with the response to a field in r²SCAN", "program": "dft", "known_error": "In our tests on six simple semiconductors and halides, the electrons' coupling lay within 20% of the value that follows from measurements in five (listed by Devreese, arXiv:cond-mat/0004497) and was half of it in CuCl (whose measured phonon we took from memory), and holes, edges of d or f bands and compounds of Pb, Bi or Po weren't tested."}, "notes": ["Masses are in electron masses, at the polar phonons' energy from each band edge, and α is the Fröhlich coupling. The model leaves out short-range forces, which can trap a carrier whatever its α.", "Here k is in the reciprocal vectors of the cell that is given.", "The remaining notes are on the crystal's structure and ground state.", "The gap in r²SCAN+rVV10 is typically 20 to 30% too narrow, by our tests."], "caution": "Some of these results are doubtful; see the notes after them.", "values": {"electron_frohlich_coupling": 7.1, "electron_polaron_binding_meV": null, "electron_polaron_mass_m_e": null, "hole_frohlich_coupling": 9.71, "hole_polaron_binding_meV": null, "hole_polaron_mass_m_e": null, "mean_longitudinal_polar_phonon_meV": 64}, "structure": {"cell": {"a": 4.637, "b": 15.447, "c": 5.984, "beta": 96.22}, "sites": [["Li", "2a", 0.1692, 0, 0.3032], ["Li", "2a", 0.2663, 0.9301, 0.8617], ["C", "2a", -0.0008, 0.261, 0.0615], ["C", "2a", 0.1037, 0.1764, 0.1024], ["C", "2a", 0.0597, 0.3234, 0.8754], ["C", "2a", 0.1444, 0.6689, 0.5857], ["C", "2a", 0.2541, 0.7518, 0.6304], ["C", "2a", 0.2954, 0.1227, 0.9631], ["O", "2a", 0.0812, 0.8911, 0.1407], ["O", "2a", -0.0097, 0.4705, 0.4049], ["O", "2a", 0.3112, 0.0446, 1.0066], ["O", "2a", 0.2507, 0.3038, 0.744], ["O", "2a", 0.4282, 0.1602, 0.8147], ["O", "2a", 0.3659, 0.4154, 0.2729], ["O", "2a", 0.4146, 0.491, 0.5815], ["N", "2a", -0.0278, 0.6321, 0.7203], ["N", "2a", 0.1824, 0.7961, 0.8049], ["N", "2a", 0.2616, 0.4588, 0.4197], ["H", "2a", 0.2006, 0.6321, 0.4426], ["H", "2a", 0.3428, 0.2367, 0.7814], ["H", "2a", 0.4002, 0.7832, 0.5257]], "relaxed_in": "r²SCAN+rVV10", "starting_structure": "a measured one from the Crystallography Open Database"}, "ground_state": {"method": "r²SCAN+rVV10", "program": "dft", "energy_above_hull_meV_per_atom": 351, "magnetic_order": "none"}, "notes_on_the_results": {"notes": ["ε∞ is 2.64 and ε₀ is 5.04, and 1/ε∞ − 1/ε₀, as a mean over directions, is 0.174. The longitudinal polar modes that screen most lie between 18 and 187 meV. One mean stands for them only roughly.", "Electrons, at the zone-boundary point k = (0, 0, 0.5): the conductivity mass is 3.6, and α uses ⟨√m⟩² = 5.9, over 2 bands. Summed over the polar modes, α is 7.10, and with a mean phonon of 66 meV the length √(ħ/2mω) is 3.1 Å. The polaron is bound by 549 meV, and its mass is 180. With the band's anisotropy, the coupling is taken to add to the polaron's mass as α = 8.69 would in a round band. The bands' mixing, which is left out, would make the polaron heavier. By direction and band, the masses run from about 1.9 to 140 or more, so one mass stands for them only roughly. The polaron's binding and mass count as no value, since so strongly coupled a carrier may well trap itself and hop, which a large polaron's model doesn't describe. Another valley at a point near k = (0.5, 0, −0.5), 0.13 eV further from the gap, is left out.", "Holes, at the zone-boundary point k = (0.5, 0, 0): the conductivity mass is 6.2, and α uses ⟨√m⟩² = 12, over 2 bands. Summed over the polar modes, α is 9.71, and with a mean phonon of 66 meV the length √(ħ/2mω) is 2.2 Å. The polaron is bound by 845 meV, and its mass is 2900. With the band's anisotropy, the coupling is taken to add to the polaron's mass as α = 13.33 would in a round band. The bands' mixing, which is left out, would make the polaron heavier. By direction and band, the masses run from about 2.8 to 200 or more, so one mass stands for them only roughly. The polaron's binding and mass count as no value, since so strongly coupled a carrier may well trap itself and hop, which a large polaron's model doesn't describe.", "The lowest vibration at Γ, at 34 cm⁻¹, is too near zero to tell whether the crystal would distort.", "The remaining notes are on the crystal's structure and ground state.", "Its volume ends 5% smaller than in the measured structure from which it began."]}, "run_times": {"this_property": ["r²SCAN+rVV10 finite-difference Γ-point phonons with their ground state (42 atoms, 20 k-points): 12 min on 16 vCPUs (Intel Xeon).", "r²SCAN DFPT permittivity and Born charges with their ground state (42 atoms, 20 k-points, further k-points of its own for the field's response): 18 s on 16 vCPUs (Intel Xeon).", "r²SCAN+rVV10 single point with band energies, 4 runs (42 atoms, 20 k-points): from 16 s (bands at 14 k-points) to 59 s (bands at 105 k-points) on 16 vCPUs (Intel Xeon), summing to 2.5 min.", "Together these used 4.0 vCPU-hours."]}}